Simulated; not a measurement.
{"formula": "BaMn(CO3)2", "space_group": "R-3", "property": "band gap and magnetic moments under pressure", "method": {"name": "r²SCAN+U (U = 1.7 eV on Mn), from cells of slightly less and more volume with the shape and atoms relaxed, at 0 K", "program": "dft", "known_error": "In our tests of r²SCAN on nine mostly stiff crystals without moments, the gap's dE/d ln V was on average 1.0 eV from the measured one and its dE/dP 7 meV per GPa, though a soft crystal's error per GPa can be many times that, and those tests say nothing of a magnet's slopes."}, "notes": ["The remaining notes are on the crystal's structure and ground state.", "In our tests on oxides of divalent Mn or Ni, the gap in r²SCAN with a U was mostly too narrow, by up to 1.8 eV.", "r²SCAN+U can choose the wrong magnetic order, or give one to a crystal that really has none."], "structure": {"cell": {"a": 5.103, "c": 17.265}, "sites": [["Ba", "3a", 0, 0, 0], ["Mn", "3b", 0, 0, 0.5], ["C", "6c", 0, 0, 0.2417], ["O", "18f", 0.0484, 0.4738, 0.9103]], "relaxed_in": "r²SCAN+U (U = 1.7 eV on Mn)", "starting_structure": "a calculated one from the Open Quantum Materials Database"}, "values": {"gap_slope_with_pressure_meV_per_GPa": -84.9, "gap_slope_with_log_volume_eV": 5.56, "least_direct_gap_slope_with_log_volume_eV": 5.55, "log_moment_slope_with_log_volume": 0.04, "hydrostatic_bulk_modulus_GPa": 65.4}, "ground_state": {"method": "r²SCAN+U", "program": "dft", "energy_above_hull_meV_per_atom": 15, "band_gap_eV": 4.12, "magnetic_order": "antiferromagnetic"}, "notes_on_the_results": {"notes": ["With 2% less and more volume (steps of 0.02 in ln V), and the shape and atoms relaxed, in the same magnetic order, the pressure changes by +1.36 and −1.26 GPa, which is a bulk modulus of 65.4 GPa. Each 1% of volume changes a by 0.13% and c by 0.75%.", "The r²SCAN+U gap changes by −113 meV when squeezed and by +109 meV when stretched, so dE/d ln V is 5.56 eV and dE/dP is −84.9 meV per GPa.", "The gap stays direct, so the least direct gap has nearly the same slope.", "The integral of the spin density's size, which is 0.49 μB per atom, changes by −0.09% when squeezed and by +0.08% when stretched, so d ln m/d ln V is 0.04."]}, "run_times": {"this_property": ["r²SCAN+U relaxation in a fixed cell, 9 runs (20 atoms, 162 k-points, spin-polarised): from 43 s (3 steps) to 85 s (5 steps) on 16 vCPUs (AMD EPYC), summing to 9.5 min.", "r²SCAN+U single point with band energies, 3 runs (20 atoms, 162 k-points, spin-polarised): from 26 s (bands at 80 k-points) to 30 s (bands at 95 k-points) on 16 vCPUs (AMD EPYC), summing to 83 s.", "Together these used 2.9 vCPU-hours."]}}